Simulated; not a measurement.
{"subject": "A step of wet etching: the Ti–O bond of Ti(OH)₃–OSi(OH)₃, attacked in water by HF, with 3 further water molecules", "context": "The cluster is a free molecule that stands for one site of a silicate of Ti, with no lattice to hold it. A metal starts with at most four neighbours here, fewer than it has in many solids, and so may react far more easily than its film. Its levels include its uptake of water, which is taken to be fast, so they aren't like for like with a nonmetal's. It can take up only the case's own few waters, which it shares with any second metal, so it may still have too few. The etchant is met in dilute HF. Clusters and etchants are crossed systematically, so this needn't be a workable etch, and one step's rate isn't a film's etch rate.", "cluster_smiles": "O[Si](O)(O)[O:2][Ti:1]([OH])([OH])[OH]", "etchant_smiles": "[FH:3]", "numbered_atoms": "1 is the centre, 2 leaves it, and 3 or an atom like it attacks. Protons on N, O, S and halogens are free to move, so the names are of the starting forms.", "total_charge": 0, "method": {"search": "A learned potential (OrbMol-v2), with a correction for the solvent that we fitted to DFT, searched at random for the complexes, intermediates and saddles, with protons passing directly or by way of the other molecules. It kept only paths on which the named etchant breaks the named bond, though a water may bind the centre too, and which leave the cluster's other bonds whole. So an attack by another of the molecules, on another bond or on a capping group may be faster. It also left out structures with a further bridge to a metal, which can be much lower. Most of that search ran on a quicker network that we taught to copy the potential, which then refined the lowest. A second search tried more of the waters on each metal, and other ways of sharing them and their protons, at the minima and saddles of the likelier paths, and a third did so again at those that then seemed to decide the barrier. DFT converged those that seemed clearly lower, and ωB97M-V chose among them. B3LYP-D4 binds each of a metal's ligands about 10 kJ/mol more weakly than ωB97M-V. That, and its liking for H₃O⁺, were then allowed for in choosing those forms, the paths and the side wells. All structures are closed shells, so no path by way of radicals, or of the solid's own electrons and holes, was searched.", "structures_and_vibrations": "B3LYP-D4 in PySCF, in a C-PCM continuum of water with SMD's radii (but at least 2 Å for metals), then converged the lowest candidates, followed each saddle downhill to both its ends by relaxations in short steps, and gave the vibrations, by differences of its forces. Its basis is def2-SVP on H to F, and def2-TZVP on heavier atoms without the main groups' f functions, with diffuse functions on N, chalcogens and halogens. Every structure, vibration and energy here is from DFT or beyond. ", "energies": "Final energies are single points by PySCF, in the def2-TZVPD basis with density fitting, in SMD's continuum of water at 25 °C, with SMD18's radii for Br and I and at least 2 Å for each metal. Elements past Kr have def2's scalar-relativistic core potentials, and there is no other relativity, no spin–orbit coupling and no counterpoise correction. The second continuum is C-PCM, with 1.2 times the van der Waals radii (1.32 Å for H, and at least 2.4 Å for metals) and no surface tensions. The values in a vacuum are on the same structures. There most ions with two or more negative charges don't bind their last electrons, which only the basis holds in. CCSD(T) is a composite estimate of its basis limit in a vacuum, with ωB97M-V's solvation energy added: Hartree–Fock in quadruple zeta, MP2's correlation extrapolated from triple and quadruple zeta (both by PySCF), and Psi4's DLPNO-CCSD(T) less its local MP2 in triple zeta, with its normal cut-offs, but for a tight one on pairs and looser ones on triples. The bases are jun-cc-pV(n+d)Z for H, B to F and Al to Cl, cc-pwCVnZ for the d block, and aug-cc-pwCVnZ less its highest diffuse shell for the heavier p block, with core potentials from Cu on. The d block's outer cores and the heavier p block's d shells are correlated, and other cores are frozen. On 14 small reactions of ours, the local approximation was 0.014 eV (0.6% of their mean size) from canonical CCSD(T) on average, and at most 0.04 eV (3%), and bound every complex a little too weakly.", "charges_and_bond_orders": "Charges, Wiberg's bond orders (both in intrinsic atomic orbitals) and frontier levels are ωB97M-V's in SMD. Atoms are numbered by their lines in that point's own structure, and angles are in degrees.", "free_energies": "A free energy adds to each method's energy the zero-point and thermal terms of a rigid rotor and harmonic oscillator, with Grimme's free-rotor entropy for soft modes, at 1 mol/L. Each state is the lowest arrangement that was found for it, with no symmetry number or entropy of conformers, so values are for one bond. Changes of conformer and of hydrogen bonds, the moves of protons away from an intermediate's centre or within the reactants' and products' complexes, and a metal's uptake of water are all taken to be fast.", "barriers_and_rates": "The barrier is the largest rise in free energy along the path, from the separate reactants, their complex, or any intermediate that is reached before that rise's top. B3LYP-D4, with estimated thermal terms, judges which minima off the path are so reached. But where such a minimum seemed deep enough to raise the barrier, and its way in lay within about 30 kJ/mol of that top, ωB97M-V at 25 °C settles it for all methods. Every method's barrier is along the path that is lowest by ωB97M-V, which needn't be its own lowest. Rates are Eyring's, with no tunnelling or recrossing. The continuum is that of pure water at 25 °C at every temperature, which is a rough stand-in for a hot or concentrated bath, and its own entropy is counted in the energy. Bringing molecules together costs a gas's entropy here, so a barrier from the separate reactants probably grows too fast with temperature, by roughly 15 kJ/mol in 100 K, and these rates give no reliable activation energy."}, "known_errors": "These calculations missed their check against measurements, in every method. On 31 measured rates of molecules in water, ωB97M-V's barriers are 13 kJ/mol (17%) off on average, which is over a hundredfold in rate. It orders 49 of 53 clearly different pairs of molecules' rates rightly, but its differences are about as far off as the measured ones are large. Against 19 etch rates of Si, Ge and their compounds, each taken as one site's barrier, it's 27 kJ/mol (30%) off, and orders only 16 of 21 clear pairs rightly, so it doesn't predict selectivities. Its 22 activation energies are 30 kJ/mol (51%) too low on average. No molecule tested an oxidation, fluoride's attack on Si, or any bond of Si or Ge but Si–O, and nothing tested HfO₂, ZrO₂, a low-k film or any III–V compound but AlN. For metals, ωB97M-V's barriers are 15 kJ/mol (29%) too low on average for eight exchanges on dissolved Al and Ga. Against nine etch rates of metals' oxides they are 44 (54%) too low, and order only 8 of 14 clear pairs rightly. In our own tests, three new searches in place of the one, with an earlier and less thorough way of following them up, moved 102 barriers by 4 kJ/mol (6%) on average, 13 of them by over 10, and by at most 26. Converging and vibrating the structures again in a triple-zeta basis on every atom moved 21 smaller cases' barriers by 1.2 kJ/mol (1.4%) on average, and by at most 4. The forces leave out the grid's response. Adding it, on a finer grid, moved 34 structures' free energies by 0.3 kJ/mol on average (0.4% of a typical barrier), and by at most 3.", "separate_reactants": {"about": "The zero of every level is the cluster alone at 1 mol/L, and the etchant together with its waters at 1 mol/L, each in the continuum. Its metal has taken up no more water there, so the other levels include any that it then binds.", "cluster": {"centre": "Ti6", "centre's_charge": 1.55, "centre's_neighbours": [{"atoms": "Ti6–O5", "group": "O(Si), which leaves", "length_ang": 1.827, "bond_order": 0.88, "charge": -0.91, "hydrogen_bonds_accepted": 0}, {"atoms": "Ti6–O7", "group": "OH", "length_ang": 1.817, "bond_order": 0.98, "charge": -0.79, "hydrogen_bonds_accepted": 0, "angle_from_the_leaving_atom": 112}, {"atoms": "Ti6–O8", "group": "OH", "length_ang": 1.827, "bond_order": 0.93, "charge": -0.79, "hydrogen_bonds_accepted": 1, "angle_from_the_leaving_atom": 101}, {"atoms": "Ti6–O9", "group": "OH", "length_ang": 1.805, "bond_order": 1.03, "charge": -0.77, "hydrogen_bonds_accepted": 0, "angle_from_the_leaving_atom": 113}], "highest_filled_eV": -11.263, "lowest_empty_eV": 0.496}, "etchant_with_its_waters": {"molecules": "HF + 3 H₂O", "highest_filled_eV": -11.694}}, "mechanism": "binding first: the metal takes a new group, beside its waters or in place of one, and the bond breaks afterwards", "lowest_path_found": [{"point": "the reactants' complex", "molecules": "SiTiH₁₁O₉⁺ + F⁻ + H₂O", "free_energy_at_25_C_kJ_per_mol": {"ωB97M-V": -9.0, "PBE0-D3(BJ)": 1.7, "r²SCAN-D4": -12.8, "LC-ωPBE-D3(BJ)": -2.4, "ωB97M-V in C-PCM": -9.8}, "energy_without_thermal_terms_by_ωB97M-V_kJ_per_mol": -88.0, "centre": "Ti6", "centre's_charge": 1.5, "centre's_neighbours": [{"atoms": "Ti6–O5", "group": "O(Si), which leaves", "length_ang": 1.808, "bond_order": 1.01, "charge": -0.84, "hydrogen_bonds_accepted": 0}, {"atoms": "Ti6–O7", "group": "OH", "length_ang": 1.859, "bond_order": 0.89, "charge": -0.77, "hydrogen_bonds_accepted": 1, "angle_from_the_leaving_atom": 98}, {"atoms": "Ti6–O9", "group": "OH₂", "length_ang": 2.195, "bond_order": 0.28, "charge": -0.7, "hydrogen_bonds_accepted": 0, "angle_from_the_leaving_atom": 166}, {"atoms": "Ti6–O11", "group": "OH", "length_ang": 1.817, "bond_order": 1.04, "charge": -0.74, "hydrogen_bonds_accepted": 0, "angle_from_the_leaving_atom": 103}, {"atoms": "Ti6–O12", "group": "OH₂", "length_ang": 2.165, "bond_order": 0.32, "charge": -0.74, "hydrogen_bonds_accepted": 0, "angle_from_the_leaving_atom": 92}, {"atoms": "Ti6–O13", "group": "OH₂", "length_ang": 2.166, "bond_order": 0.32, "charge": -0.73, "hydrogen_bonds_accepted": 0, "angle_from_the_leaving_atom": 89}]}, {"point": "saddle 1", "what": "Between the two ends of its descents, Ti6–F10 forms.", "unstable_mode_per_cm": "157i", "that_mode_mostly_changes": ["Ti6–F10"], "free_energy_at_25_C_kJ_per_mol": {"ωB97M-V": -6.7, "PBE0-D3(BJ)": 8.7, "r²SCAN-D4": -2.5, "LC-ωPBE-D3(BJ)": -3.9, "ωB97M-V in C-PCM": 1.3}, "energy_without_thermal_terms_by_ωB97M-V_kJ_per_mol": -81.7, "centre": "Ti6", "centre's_charge": 1.41, "centre's_neighbours": [{"atoms": "Ti6–O5", "group": "O(Si), which leaves", "length_ang": 1.883, "bond_order": 0.77, "charge": -0.94, "hydrogen_bonds_accepted": 0}, {"atoms": "Ti6–O7", "group": "O", "length_ang": 1.64, "bond_order": 1.97, "charge": -0.65, "hydrogen_bonds_accepted": 0, "angle_from_the_leaving_atom": 106}, {"atoms": "Ti6–O9", "group": "OH₂", "length_ang": 2.102, "bond_order": 0.38, "charge": -0.7, "hydrogen_bonds_accepted": 0, "angle_from_the_leaving_atom": 92}, {"atoms": "Ti6–F10", "group": "F", "length_ang": 2.408, "bond_order": 0.15, "charge": -0.66, "hydrogen_bonds_accepted": 3, "angle_from_the_leaving_atom": 86}, {"atoms": "Ti6–O11", "group": "OH₂", "length_ang": 2.106, "bond_order": 0.38, "charge": -0.71, "hydrogen_bonds_accepted": 0, "angle_from_the_leaving_atom": 93}, {"atoms": "Ti6–O13", "group": "OH₂", "length_ang": 2.183, "bond_order": 0.29, "charge": -0.7, "hydrogen_bonds_accepted": 0, "angle_from_the_leaving_atom": 158}]}, {"point": "intermediate 1", "what": "an intermediate with the bond whole, and a new group other than water on the metal", "molecules": "SiTiH₉O₈F + 2 H₂O", "free_energy_at_25_C_kJ_per_mol": {"ωB97M-V": -42.2, "PBE0-D3(BJ)": -29.1, "r²SCAN-D4": -42.4, "LC-ωPBE-D3(BJ)": -33.2, "ωB97M-V in C-PCM": -50.3}, "energy_without_thermal_terms_by_ωB97M-V_kJ_per_mol": -112.0, "centre": "Ti6", "centre's_charge": 1.53, "centre's_neighbours": [{"atoms": "Ti6–O5", "group": "O(Si), which leaves", "length_ang": 1.839, "bond_order": 0.88, "charge": -0.9, "hydrogen_bonds_accepted": 0}, {"atoms": "Ti6–O7", "group": "OH₂", "length_ang": 2.241, "bond_order": 0.26, "charge": -0.74, "hydrogen_bonds_accepted": 0, "angle_from_the_leaving_atom": 85}, {"atoms": "Ti6–O8", "group": "OH", "length_ang": 1.868, "bond_order": 0.85, "charge": -0.78, "hydrogen_bonds_accepted": 1, "angle_from_the_leaving_atom": 96}, {"atoms": "Ti6–O9", "group": "OH", "length_ang": 1.842, "bond_order": 0.96, "charge": -0.79, "hydrogen_bonds_accepted": 0, "angle_from_the_leaving_atom": 98}, {"atoms": "Ti6–F10", "group": "F", "length_ang": 1.867, "bond_order": 0.66, "charge": -0.57, "hydrogen_bonds_accepted": 0, "angle_from_the_leaving_atom": 160}, {"atoms": "Ti6–O11", "group": "OH₂", "length_ang": 2.284, "bond_order": 0.23, "charge": -0.72, "hydrogen_bonds_accepted": 0, "angle_from_the_leaving_atom": 84}]}, {"point": "saddle 2", "what": "Between the two ends of its descents, H19 moves from O13 to O5.", "unstable_mode_per_cm": "601i", "that_mode_mostly_changes": ["O5–H19", "O13–H19"], "free_energy_at_25_C_kJ_per_mol": {"ωB97M-V": 3.5, "PBE0-D3(BJ)": 3.9, "r²SCAN-D4": -6.3, "LC-ωPBE-D3(BJ)": 1.3, "ωB97M-V in C-PCM": 6.5}, "energy_without_thermal_terms_by_ωB97M-V_kJ_per_mol": -65.9, "centre": "Ti6", "centre's_charge": 1.46, "centre's_neighbours": [{"atoms": "Ti6–O5", "group": "O(Si), which leaves", "length_ang": 2.074, "bond_order": 0.39, "charge": -0.94, "hydrogen_bonds_accepted": 1}, {"atoms": "Ti6–O7", "group": "OH₂", "length_ang": 2.132, "bond_order": 0.32, "charge": -0.72, "hydrogen_bonds_accepted": 0, "angle_from_the_leaving_atom": 79}, {"atoms": "Ti6–O8", "group": "OH", "length_ang": 1.902, "bond_order": 0.75, "charge": -0.84, "hydrogen_bonds_accepted": 1, "angle_from_the_leaving_atom": 89}, {"atoms": "Ti6–O9", "group": "O", "length_ang": 1.66, "bond_order": 1.78, "charge": -0.72, "hydrogen_bonds_accepted": 1, "angle_from_the_leaving_atom": 101}, {"atoms": "Ti6–F10", "group": "F", "length_ang": 1.872, "bond_order": 0.64, "charge": -0.6, "hydrogen_bonds_accepted": 0, "angle_from_the_leaving_atom": 151}], "other_changing_bonds": [{"atoms": "O5–H19", "length_ang": 1.222, "bond_order": 0.4}, {"atoms": "O13–H19", "length_ang": 1.197, "bond_order": 0.43}]}, {"point": "intermediate 2", "what": "an intermediate with the bond whole, and a new group other than water on the metal", "molecules": "SiTiH₉O₈F + 2 H₂O", "free_energy_at_25_C_kJ_per_mol": {"ωB97M-V": -11.3, "PBE0-D3(BJ)": 1.9, "r²SCAN-D4": -8.7, "LC-ωPBE-D3(BJ)": -8.0, "ωB97M-V in C-PCM": -9.5}, "energy_without_thermal_terms_by_ωB97M-V_kJ_per_mol": -89.8, "centre": "Ti6", "centre's_charge": 1.41, "centre's_neighbours": [{"atoms": "Ti6–O5", "group": "OH(Si), which leaves", "length_ang": 2.541, "bond_order": 0.11, "charge": -0.9, "hydrogen_bonds_accepted": 0}, {"atoms": "Ti6–O7", "group": "OH₂", "length_ang": 2.207, "bond_order": 0.27, "charge": -0.73, "hydrogen_bonds_accepted": 0, "angle_from_the_leaving_atom": 79}, {"atoms": "Ti6–O8", "group": "OH", "length_ang": 1.914, "bond_order": 0.72, "charge": -0.82, "hydrogen_bonds_accepted": 1, "angle_from_the_leaving_atom": 80}, {"atoms": "Ti6–O9", "group": "O", "length_ang": 1.65, "bond_order": 1.9, "charge": -0.71, "hydrogen_bonds_accepted": 0, "angle_from_the_leaving_atom": 173}, {"atoms": "Ti6–F10", "group": "F", "length_ang": 1.872, "bond_order": 0.63, "charge": -0.6, "hydrogen_bonds_accepted": 0, "angle_from_the_leaving_atom": 83}, {"atoms": "Ti6–O11", "group": "OH₂", "length_ang": 2.136, "bond_order": 0.33, "charge": -0.72, "hydrogen_bonds_accepted": 0, "angle_from_the_leaving_atom": 79}]}, {"point": "saddle 3", "what": "Between the two ends of its descents, Ti6–O5 breaks.", "unstable_mode_per_cm": "42i", "that_mode_mostly_changes": ["O5–Ti6"], "free_energy_at_25_C_kJ_per_mol": {"ωB97M-V": 0.4, "PBE0-D3(BJ)": 10.7, "r²SCAN-D4": 1.5, "LC-ωPBE-D3(BJ)": 1.1, "ωB97M-V in C-PCM": 2.9}, "energy_without_thermal_terms_by_ωB97M-V_kJ_per_mol": -78.5, "centre": "Ti6", "centre's_charge": 1.43, "centre's_neighbours": [{"atoms": "Ti6–O5", "group": "OH(Si), which leaves", "length_ang": 2.797, "bond_order": 0.07, "charge": -0.91, "hydrogen_bonds_accepted": 0}, {"atoms": "Ti6–O8", "group": "O", "length_ang": 1.641, "bond_order": 1.95, "charge": -0.68, "hydrogen_bonds_accepted": 0, "angle_from_the_leaving_atom": 165}, {"atoms": "Ti6–O9", "group": "OH₂", "length_ang": 2.101, "bond_order": 0.36, "charge": -0.72, "hydrogen_bonds_accepted": 0, "angle_from_the_leaving_atom": 92}, {"atoms": "Ti6–F10", "group": "F", "length_ang": 1.911, "bond_order": 0.54, "charge": -0.59, "hydrogen_bonds_accepted": 1, "angle_from_the_leaving_atom": 75}, {"atoms": "Ti6–O11", "group": "OH₂", "length_ang": 2.139, "bond_order": 0.32, "charge": -0.7, "hydrogen_bonds_accepted": 0, "angle_from_the_leaving_atom": 66}, {"atoms": "Ti6–O12", "group": "OH", "length_ang": 1.916, "bond_order": 0.7, "charge": -0.84, "hydrogen_bonds_accepted": 1, "angle_from_the_leaving_atom": 76}]}, {"point": "the products' complex", "molecules": "TiH₇O₅F + SiH₄O₄ + H₂O", "free_energy_at_25_C_kJ_per_mol": {"ωB97M-V": -12.9, "PBE0-D3(BJ)": 1.0, "r²SCAN-D4": -10.4, "LC-ωPBE-D3(BJ)": -8.5, "ωB97M-V in C-PCM": -12.2}, "energy_without_thermal_terms_by_ωB97M-V_kJ_per_mol": -92.4, "centre": "Ti6", "centre's_charge": 1.43, "centre's_neighbours": [{"atoms": "Ti6–O5", "group": "OH(Si), which leaves", "length_ang": 3.901, "bond_order": 0, "charge": -0.95, "hydrogen_bonds_accepted": 0}, {"atoms": "Ti6–O7", "group": "OH₂", "length_ang": 2.18, "bond_order": 0.3, "charge": -0.72, "hydrogen_bonds_accepted": 0}, {"atoms": "Ti6–O8", "group": "OH", "length_ang": 1.908, "bond_order": 0.75, "charge": -0.81, "hydrogen_bonds_accepted": 1}, {"atoms": "Ti6–O9", "group": "O", "length_ang": 1.667, "bond_order": 1.78, "charge": -0.69, "hydrogen_bonds_accepted": 1}, {"atoms": "Ti6–F10", "group": "F", "length_ang": 1.859, "bond_order": 0.67, "charge": -0.58, "hydrogen_bonds_accepted": 0}, {"atoms": "Ti6–O11", "group": "OH₂", "length_ang": 2.178, "bond_order": 0.3, "charge": -0.72, "hydrogen_bonds_accepted": 0}, {"atoms": "Ti6–O12", "group": "OH₂", "length_ang": 2.453, "bond_order": 0.15, "charge": -0.77, "hydrogen_bonds_accepted": 0}]}], "barrier": {"at_25_C_kJ_per_mol": {"ωB97M-V": 45.7, "PBE0-D3(BJ)": 39.8, "r²SCAN-D4": 44.0, "LC-ωPBE-D3(BJ)": 34.5, "ωB97M-V in C-PCM": 56.7}, "range_over_the_methods_kJ_per_mol": 22.2, "that_range_as_percent_of_ωB97M-V's_barrier": 49, "by_ωB97M-V_it_runs": "from intermediate 1 to saddle 2", "its_parts_by_ωB97M-V_kJ_per_mol": {"energy_in_a_vacuum": 65.4, "the_continuum": -19.3, "zero_point_energy": -5.0, "thermal_enthalpy": -5.2, "minus_T_times_entropy": 9.8}, "the_same_rise_by_the_structures'_B3LYP-D4_kJ_per_mol": 28.0}, "rates": [{"celsius": 25, "barrier_by_ωB97M-V_kJ_per_mol": 45.7, "log10_of_the_rate_per_second_with_1_mol_per_L_of_etchant": {"ωB97M-V": 4.8, "PBE0-D3(BJ)": 5.8, "r²SCAN-D4": 5.1, "LC-ωPBE-D3(BJ)": 6.7, "ωB97M-V in C-PCM": 2.9}}, {"celsius": 80, "barrier_by_ωB97M-V_kJ_per_mol": 47.5, "log10_of_the_rate_per_second_with_1_mol_per_L_of_etchant": {"ωB97M-V": 5.8, "PBE0-D3(BJ)": 6.7, "r²SCAN-D4": 6.1, "LC-ωPBE-D3(BJ)": 7.5, "ωB97M-V in C-PCM": 4.2}}], "net_reaction": {"about": "That bond's reaction with the neutral reagent, between separate molecules in the continuum with no explicit water, each at 1 mol/L but for water, which is pure. Against eight measured equilibria, ωB97M-V's net reactions are 28 kJ/mol (109%) too favourable for the four in which HF replaces a borate's OH, and 6 (47%) off on average for the rest. Against the NBS tables (Wagman et al., J. Phys. Chem. Ref. Data 11, Suppl. 2, 1982), ωB97M-V in SMD hydrates a lone HF 14 kJ/mol (43%) too weakly, and a water 4 kJ/mol (16%) too strongly, which by itself makes the side with HF too high.", "smiles": "F + O[Si](O)(O)[O][Ti]([OH])([OH])[OH] >> O[Si](O)(O)O + [OH][Ti]([OH])([OH])[F]", "free_energy_at_25_C_kJ_per_mol": {"ωB97M-V": -45.2, "PBE0-D3(BJ)": -42.4, "r²SCAN-D4": -47.1, "LC-ωPBE-D3(BJ)": -46.6, "CCSD(T)": -35.7, "ωB97M-V in C-PCM": -42.2}, "energy_without_thermal_terms_by_ωB97M-V_kJ_per_mol": -29.1}, "other_saddles_or_held_points": {"about": "These are the structures' own B3LYP-D4 energies, with no thermal terms, above the reactants' complex. None is on the paths above.", "list": [{"between": ["intermediate 1", "an intermediate with the bond whole, and a new group other than water on the metal"], "is_a_saddle": true, "energy_kJ_per_mol": 19.7, "changing_bonds_ang": ["Ti–F 2.19", "F–H 1.17", "O–H 1.18"]}, {"between": ["the reactants' complex", "an intermediate with the bond whole, and a new group other than water on the metal"], "is_a_saddle": true, "energy_kJ_per_mol": 28.0, "changing_bonds_ang": ["Ti–F 2.64"]}]}, "starts_in_the_search": 10448, "series": ["M(OH)₃–OSi(OH)₃, in which what changes is the element M", "Ti(OH)₃–OSi(OH)₃ with each etchant"], "structures_ang": {"the separate cluster": ["O 0.521 -0.227 -2.953", "Si -0.075 0.520 -1.628", "O 0.066 2.094 -2.047", "O -1.636 0.092 -1.358", "O 0.772 0.167 -0.277", "Ti 0.505 -0.461 1.419", "O 1.384 -2.027 1.698", "O -1.304 -0.715 1.428", "O 1.057 0.700 2.686", "H 0.491 -1.194 -2.992", "H -0.253 2.767 -1.428", "H -1.828 -0.224 -0.451", "H 1.195 -2.852 1.221", "H -1.922 -0.311 2.059", "H 1.029 1.670 2.623"], "the reactants' complex": ["O 0.743 1.661 -2.450", "Si 1.540 0.335 -1.944", "O 2.855 0.650 -1.031", "O 2.156 -0.434 -3.254", "O 0.510 -0.624 -1.099", "Ti -0.646 -0.966 0.248", "O 0.590 -1.476 1.540", "O 2.233 0.699 1.617", "O -2.208 -0.890 1.789", "F -1.219 2.427 -0.973", "O -1.391 -2.553 -0.228", "O -0.449 1.045 1.025", "O -2.177 0.087 -0.865", "H -0.020 2.005 -1.896", "H 2.724 0.707 -0.051", "H 1.588 -0.537 -4.031", "H 0.305 -1.952 2.336", "H 2.827 0.895 2.357", "H -2.082 -0.199 2.460", "H 1.852 -0.196 1.784", "H -2.100 -3.049 0.210", "H -2.390 -1.713 2.273", "H 0.468 1.222 1.327", "H -0.691 1.741 0.342", "H -3.069 0.055 -0.485", "H -1.947 1.060 -1.001"], "saddle 1": ["O 0.275 2.383 -2.662", "Si 0.053 0.782 -2.342", "O 0.230 -0.089 -3.728", "O -1.470 0.450 -1.843", "O 1.123 0.396 -1.194", "Ti 1.333 -0.221 0.572", "O 2.947 -0.400 0.799", "O -1.382 2.249 1.642", "O 1.170 1.720 1.361", "F -1.072 -0.155 0.683", "O 0.953 -2.224 0.042", "O -1.600 -2.697 0.422", "O 0.742 -0.830 2.584", "H -0.248 2.781 -3.374", "H 0.991 0.109 -4.293", "H -1.497 0.219 -0.879", "H -2.115 -2.880 -0.379", "H -1.733 2.848 0.964", "H 1.694 1.918 2.154", "H -0.220 -0.968 2.637", "H 0.007 -2.554 0.136", "H 1.537 -2.898 0.423", "H -1.630 -1.714 0.540", "H 0.238 2.067 1.520", "H -1.481 1.337 1.266", "H 1.157 -1.628 2.948"], "intermediate 1": ["O 1.334 2.119 -1.389", "Si 1.084 0.540 -1.758", "O 2.322 0.018 -2.694", "O -0.227 0.324 -2.716", "O 0.940 -0.298 -0.377", "Ti 0.414 -1.068 1.208", "O -1.619 -1.159 0.271", "O -0.055 0.521 2.069", "O 2.088 -1.377 1.912", "F -0.446 -2.224 2.395", "O 0.564 -3.014 0.020", "O -0.582 2.638 0.506", "O -2.259 1.128 -1.019", "H 0.731 2.472 -0.690", "H 3.222 0.073 -2.343", "H -1.075 0.587 -2.294", "H -2.314 -1.419 0.896", "H -0.222 0.532 3.024", "H 2.194 -1.899 2.723", "H -1.941 -0.334 -0.177", "H 1.267 -3.003 -0.649", "H 0.728 -3.807 0.556", "H -0.400 1.940 1.191", "H -0.747 3.463 0.987", "H -1.832 1.830 -0.469", "H -3.170 1.414 -1.185"], "saddle 2": ["O 0.515 -1.454 -2.228", "Si -0.961 -1.125 -1.570", "O -1.748 -2.462 -1.084", "O -1.908 -0.388 -2.685", "O -0.649 -0.188 -0.268", "Ti -0.673 -0.613 1.762", "O 1.420 -0.390 1.426", "O -2.136 -1.793 1.472", "O -1.229 0.826 2.377", "F -0.015 -1.559 3.237", "O 0.215 3.027 1.678", "O 2.471 0.098 -0.991", "O 0.452 1.924 -0.680", "H 0.576 -1.817 -3.125", "H -2.013 -2.409 -0.124", "H -1.537 0.338 -3.210", "H 2.041 -0.840 2.019", "H -3.037 -1.454 1.585", "H -0.127 0.896 -0.478", "H 1.958 -0.508 -1.573", "H -0.341 3.821 1.691", "H -0.353 2.297 2.034", "H 1.872 -0.237 0.551", "H 3.407 -0.041 -1.197", "H 1.376 1.615 -0.813", "H 0.422 2.434 0.194"], "intermediate 2": ["O 0.833 0.984 2.286", "Si -0.360 -0.141 2.131", "O 0.090 -1.658 2.474", "O -1.544 0.349 3.149", "O -0.774 -0.119 0.545", "Ti -0.220 -1.741 -1.331", "O -1.120 -0.081 -2.475", "O 0.546 -2.680 0.150", "O 0.258 -2.637 -2.631", "F -1.997 -2.273 -1.075", "O 1.439 -0.400 -1.437", "O -0.923 2.121 -0.927", "O 1.660 1.940 -0.139", "H 1.137 1.257 3.164", "H 0.337 -2.183 1.647", "H -2.276 -0.259 3.335", "H -2.045 -0.246 -2.717", "H 1.138 -3.428 -0.014", "H -0.965 0.754 0.117", "H 0.011 2.362 -0.730", "H 1.518 0.469 -0.954", "H 1.798 -0.254 -2.326", "H -1.461 2.920 -0.820", "H -1.107 0.804 -2.032", "H 1.527 1.718 0.812", "H 2.497 2.424 -0.201"], "saddle 3": ["O -1.307 1.120 1.908", "Si -1.873 0.729 0.412", "O -1.741 1.906 -0.695", "O -3.448 0.343 0.637", "O -0.928 -0.503 -0.097", "Ti 1.478 -0.175 -1.487", "O 1.301 0.451 2.496", "O 2.689 -0.200 -2.594", "O 2.370 0.814 0.138", "F 1.741 -1.717 -0.389", "O 0.038 -1.384 -2.506", "O 0.496 1.415 -1.910", "O -0.113 -2.612 1.287", "H 1.967 0.660 1.054", "H 0.093 -2.468 2.224", "H -4.015 0.234 -0.141", "H 1.303 -0.491 2.727", "H 0.350 0.682 2.375", "H 2.472 1.774 0.040", "H -0.746 -1.274 0.510", "H -0.203 -1.109 -3.406", "H -0.775 -1.315 -1.965", "H 0.800 1.960 -2.649", "H -0.889 1.841 -1.233", "H 0.725 -2.440 0.803", "H -1.785 1.756 2.461"], "the products' complex": ["O -0.029 -0.285 3.056", "Si 1.257 -1.325 2.931", "O 1.582 -1.870 4.436", "O 0.889 -2.582 1.964", "O 2.497 -0.429 2.375", "Ti 0.553 0.013 -0.978", "O 0.358 2.071 -1.668", "O 0.150 -1.768 -0.428", "O 1.973 0.241 -0.134", "F 1.059 -0.335 -2.733", "O -0.672 0.836 0.623", "O -1.752 -0.014 -1.815", "O -1.679 2.221 -3.450", "H -0.860 -0.632 3.415", "H 2.222 -2.588 4.550", "H 0.599 -2.345 1.030", "H -0.350 2.251 -2.338", "H -0.667 -2.176 -0.755", "H 2.404 -0.131 1.426", "H -1.984 -0.847 -2.253", "H -0.495 0.477 1.528", "H -1.618 0.703 0.452", "H 0.248 2.734 -0.969", "H -1.887 0.687 -2.491", "H -1.456 2.167 -4.394", "H -2.343 2.925 -3.381"]}, "run_times": ["search by a learned potential (OrbMol-v2) plus a model of solvation (26 atoms): 762 s on 32 vCPUs (AMD EPYC).", "convergence of saddles, with the descents to their ends, by B3LYP-D4 in C-PCM water, in PySCF, 12 runs (26 atoms): 456 to 1,294 s each on 8 vCPUs (AMD EPYC, Intel Xeon).", "relaxation of the lowest candidates by B3LYP-D4 in C-PCM water, in PySCF, 10 runs (15 to 26 atoms): 174 to 601 s each on 8 vCPUs (AMD EPYC).", "search by a learned potential (OrbMol-v2) plus a model of solvation, 5 runs (11 to 26 atoms): 125 to 2,124 s each on 16 vCPUs (AMD EPYC).", "vibrations by B3LYP-D4 in C-PCM water, in PySCF, 12 runs (26 atoms): 508 to 921 s each on 32 vCPUs (AMD EPYC, Intel Xeon).", "def2-TZVPD single points in PySCF, in four functionals in SMD water, and in ωB97M-V also in C-PCM and a vacuum, 21 runs (26 atoms): 524 to 950 s each on 8 vCPUs (AMD EPYC, Intel Xeon).", "vibrations by B3LYP-D4 in C-PCM water, in PySCF (15 atoms): 231 s on 16 vCPUs (AMD EPYC).", "relaxation of the lowest candidates by B3LYP-D4 in C-PCM water, in PySCF, 8 runs (2 to 11 atoms): 12 to 117 s each on 4 vCPUs (AMD EPYC, Intel Xeon).", "vibrations by B3LYP-D4 in C-PCM water, in PySCF, 5 runs (2 to 11 atoms): 7 to 113 s each on 4 vCPUs (AMD EPYC, Intel Xeon).", "def2-TZVPD single points in PySCF, in four functionals in SMD water, and in ωB97M-V also in C-PCM and a vacuum, 6 runs (2 to 15 atoms): 11 to 328 s each on 4 vCPUs (AMD EPYC, Intel Xeon).", "search by a learned potential (OrbMol-v2) plus a model of solvation, 3 runs (2 to 9 atoms): 11 to 208 s each on 4 vCPUs (AMD EPYC)."]}